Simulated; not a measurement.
{"formula": "Sc2S3", "space_group": "Fddd", "property": "point defect", "of": {"defect": "F on S's site", "site": ["S", "16e", 0.3654, 0.125, 0.125]}, "method": {"name": "r²SCAN supercell at one k-point, searched from several starting structures in PBEsol, corrected for its size, and set against HSE06's band edges", "program": "VASP 6.6.1, with our DFT code for the band edges and the permittivity, and pydefect 0.10.1 for the correction", "known_error": "Twenty donors' levels were 0.15 eV from measured ones on average, but the seven deeper than 0.1 eV were 0.4 off and the worst 1.4; formation energies were 0.5 eV off for Schottky and Frenkel pairs, nearly all in halides, and a like calculation of neutral oxygen vacancies was 0.8 eV off."}, "notes": ["Charges from +1 to −1 were calculated, in a supercell of 60 atoms whose images lie 10.4 Å apart. There, at one mean-value k-point, away from Γ, VASP relaxed nine defect structures with PBEsol, and then, with r²SCAN, the best at each charge that the defect held. A relaxation stops, often at its first step in the second functional, once it is predicted to gain under 4 meV more in the first or 8 meV in the second, and that gain is counted. One that runs out of steps may have up to 50 meV left. The size correction (after Kumagai and Oba) uses a static permittivity of 19 to 20 by axis. Of two sites it is on the one that is lowest at a charge of +1, by 0.00 eV in PBEsol. Its other charges were started only there, and on another site its levels may differ.", "Only the nearest neighbours are listed, so longer bonds may be left out.", "The remaining notes are on the crystal's structure and ground state.", "The gap in r²SCAN is typically 20 to 30% too narrow, by our tests."], "caution": "Some of these results are doubtful; see the notes after them.", "values": {"host_band_gap_eV": 1.99, "stable_charges": [1, 0], "further_charges_may_be_stable": true, "transition_levels": [{"charges": "+1/0", "above_valence_band_eV": 1.97, "below_conduction_band_eV": 0.02, "kind": "shallow donor"}], "formation_energy_with_fermi_level_at_valence_band_top_eV": {"+1": -0.8, "0": 1.17}, "formation_energy_with_fermi_level_in_mid_gap_eV": 0.2, "growth_for_these_energies": {"favours_the_defect": "most", "chemical_potentials_from_elements_at_0_K_eV": {"F": -4.8, "S": -1.92}, "in_equilibrium_with": ["solid ScF₃ from the Materials Project", "solid Sc₃S₄ (structure by analogy)"]}}, "structure": {"origin_choice": 2, "cell": {"a": 7.414, "b": 10.418, "c": 22.121}, "sites": [["Sc", "16g", 0.125, 0.125, 0.0414], ["Sc", "16g", 0.125, 0.125, 0.3775], ["S", "16e", 0.3654, 0.125, 0.125], ["S", "32h", 0.1166, 0.3702, 0.2056]], "relaxed_in": "r²SCAN", "starting_structure": "a calculated one from the Materials Project"}, "ground_state": {"method": "r²SCAN", "program": "our DFT code", "energy_above_hull_meV_per_atom": 0, "magnetic_order": "none"}, "notes_on_the_results": {"notes": ["Aligned by the mean electrostatic potential, HSE06's valence-band top lies 0.31 eV below r²SCAN's, and its conduction-band bottom 0.30 eV above r²SCAN's, whose gap is 1.39 eV with the supercell's settings. Unless it is said below, a deep level stays put while those edges move, so its depth changes by that edge's shift.", "The level (+1/0) is shallow: no deeper state of its electron was found by a search that began in PBEsol, and a hydrogen-like model with a calculated band mass of 0.57 free-electron masses binds it by roughly 0.02 eV.", "At a charge of +1, it has 3 Sc at 2.20 to 2.77 Å, where S had 4 Sc at 2.57 to 2.61 Å (of which 1 Sc is now 2.87 Å away), and lies 0.6 Å off the site.", "At a charge of −1 the extra electrons spread widely from each of the search's usual starting structures that settled in PBEsol, whose conduction band lies too low. So four distorted starting structures were relaxed again at a k-point where that band lies 0.24 eV higher. None gave a settled structure with those electrons localised in the gap. A DX centre isn't ruled out.", "F₂ is taken as no richer than at 1000 K and 1 bar, and all else is at 0 K. With the Fermi level less than 0.80 eV above the valence-band top its energy is below zero, so it would form until it had pushed the Fermi level back."]}, "run_times": {"this_property": ["Our DFT code, r²SCAN single point (20 atoms, 24 k-points): 10 s on 4 vCPUs (AMD EPYC).", "Our DFT code, HSE06 single point (20 atoms, 48 k-points): 1.7 min on 32 vCPUs (AMD EPYC).", "Our DFT code, r²SCAN single point with band energies (20 atoms, 63 k-points, bands at 4 k-points): 13 s on 4 vCPUs (AMD EPYC).", "Our DFT code, r²SCAN DFPT Γ-point phonons, permittivity and Born charges with their ground state (20 atoms, 48 k-points, further k-points of its own for the field's response): 70 s on 16 vCPUs (AMD EPYC).", "pydefect, finite-size charge corrections, 8 runs: 1 to 3 s each on 4 vCPUs (AMD EPYC), summing to 17 s.", "Its runs, timed or not, include those on the perfect crystal, and any on an element, but not those behind its hull of competing phases."]}}